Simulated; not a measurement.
{"formula": "La2Ni3PdSb4", "space_group": "P-4m2", "property": "optical response and colour of a metal", "method": {"name": "r²SCAN", "program": "dft", "known_error": "In our tests on 21 metals, its reflectance near 633 nm missed the measured one by 4 percentage points in the median, but by 19 to 28 in copper, TiN and AuAl₂, and in an earlier test by 38 in VN."}, "notes": ["The spectrum is that of independent particles, without local fields or spin–orbit coupling. The free electrons' damping isn't calculated, but taken as 0.1 eV. The transitions between bands are smeared by 0.1 eV, and their lifetimes, which would smooth peaks and dips, are left out.", "A reflectance is a flat surface's at normal incidence, and the colour is that of its mirror reflection in daylight. They and ε are means over polarisations. The film is free-standing and has that mean ε, and the sunlight is AM1.5G. The sphere is far smaller than the wavelength, and a value for a range is a mean over photon energy.", "r²SCAN misplaces the f levels of La, so the transitions from or to them are unreliable.", "The lowest plasmon is taken as the first energy at which ε₁ rises through zero with an ε₂ under 2, or under 5 if that zero is sharp. The strongest peak of energy loss can lie far higher. Over 8 eV ε₁ often grazes zero, so the plasmon can be many eV wide, and another zero could have counted. Its energy hasn't been tested against measurement."], "structure": {"cell": {"a": 4.561, "c": 10.041}, "sites": [["La", "2g", 0, 0.5, 0.2446], ["Ni", "1a", 0, 0, 0], ["Ni", "2g", 0, 0.5, 0.6152], ["Pd", "1b", 0.5, 0.5, 0], ["Sb", "1c", 0.5, 0.5, 0.5], ["Sb", "1d", 0, 0, 0.5], ["Sb", "2g", 0, 0.5, 0.8661]], "relaxed_in": "r²SCAN", "starting_structure": "a calculated one from the Alexandria database"}, "values": {"unscreened_plasma_energy_of_free_electrons_eV": 3.61, "least_unscreened_plasma_energy_over_polarisations_eV": 2.88, "polarisation_of_plasmon_and_onset": "across c", "lowest_plasmon_eV": 14.66, "interband_onset_eV": null, "reflectance_percent": {"450 nm": 42, "550 nm": 48, "633 nm": 50, "650 nm": 50}, "permittivity_at_633_nm": {"ε1": 0.88, "ε2": 17}, "interband_ε2": {"0.5 eV": 57, "0.75 eV": 46, "1 eV": 24, "1.25 eV": 19, "1.5 eV": 18, "2 eV": 16, "3 eV": 12, "5 eV": 8.1}, "colour_CIELAB": {"L*": 75, "a*": 0, "b*": 5, "C*": 5}, "sunlight_absorbed_by_an_opaque_piece_percent": 46, "daylight_through_a_10_nm_film_percent": 30, "width_of_hyperbolic_range_eV": 0.0, "absorption_of_a_small_sphere_in_water_um2_per_um3": {"400 to 700 nm": 17, "700 to 1350 nm": 7.1}, "mean_interband_ε2_from_800_to_2500_nm": 31}, "ground_state": {"method": "r²SCAN", "program": "dft", "energy_above_hull_meV_per_atom": 11, "magnetic_order": "none"}, "notes_on_the_results": {"notes": ["The free electrons' plasma energy is 3.61 eV (3.9 across c and 2.9 along c). The plasmon is given for light polarised across c, where the crystal conducts best. That polarisation's ε₁ first rises through zero at 1.39 eV, but with an ε₂ of 21 that is too damped to count as a plasmon. The lowest zero that is sharp, or has little loss, is the plasmon at 14.66 eV.", "For light polarised across c, the ε₂ of the transitions between bands is already over 1 at 0.3 eV, the lowest energy that is looked at, so no onset is given. A clear window, in which it stays under 1 just above the plasmon, is looked for only where the plasmon lies under 5 eV.", "At 633 nm, by axis, ε is −1.4 + 18i across c and 5.5 + 14i along c. Depending on the polarisation, it reflects 54% across c and 43% along c, a contrast of 10 points by the unrounded values.", "The absorption of a small sphere of it in water has no strong, clear peak between 0.5 and 5 eV, but rises to 52 μm² per μm³ by 5 eV. The sphere's plasmon needs ε₁ near −3.5 and a small ε₂.", "From 3.84 eV to 5.71 eV, ε₁ is negative for one polarisation and positive for another, and that is the widest of several such stretches. But to count as hyperbolic it has to be larger in size than ε₂ in both, and no such range is 0.05 eV wide. Within that stretch it comes nearest at 4.69 eV, where ε is −1.2 + 8.1i across c and 1.0 + 7.0i along c."]}, "run_times": {"this_property": ["r²SCAN single point with independent-particle optics (10 atoms, 294 k-points, 147-point k-mesh for the optics, 182 bands, k·p interpolation between the k-points): 1.8 min on 4 vCPUs (AMD EPYC)."]}}